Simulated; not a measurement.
{"formula": "Ni7ZnAs2", "space_group": "I4/mmm", "property": "barrier to an atom's migration", "of": {"atom": "Ni", "mechanism": "vacancy", "path": "the easiest"}, "method": {"name": "r²SCAN in a supercell, on paths from nudged elastic bands in the learned potential PET-MAD", "program": "The DFT code, with UPET 0.3.1 and ASE 3.30 for the paths", "known_error": "For vacancies in eight pure metals in our tests, plain r²SCAN missed measured barriers by 0.12 eV on average."}, "notes": ["The barrier is the least energy, above the lowest form of one isolated vacancy, at which the hops that were found join into an endless path. The energy to make the vacancy, its binding to other defects, and zero-point motion are left out.", "The supercell has 90 atoms and repeats every 11.0 Å, with the crystal's lattice held. The vacancy is neutral, since the crystal is a metal.", "The potential's own figures, the hops' lengths, the neighbours at the saddle and the size corrections come from structures that the learned potential PET-MAD relaxed and DFT didn't. The potential was trained on r²SCAN.", "Each energy has its own size correction, for the strain between the defect and its periodic copies, which the potential finds in a cell of 180 atoms. The nearest copies lie hardly farther off in the larger cell, so it shows only part of the strain.", "An element's sites are numbered in the order in which the structure lists them.", "The search follows a limited number of forms and hops, and can miss a lower path.", "Fixed settings of the search for hops, unless a run says otherwise: BFGS relaxes the defect's forms to 0.015 eV/Å or for 150 steps, whichever comes first. Each hop is first relaxed halfway along, in up to 5 of the roomiest ways past the atoms in between. Only hops that may bear on a barrier, and a few more, get a band, by one of those ways. Another way gets one only if its middle lies below that band's top, so a lower way can be missed. A band starts with 5 to 9 images between its ends, and has springs of 1 eV/Å² and the improved tangent. FIRE moves it to 0.3 eV/Å or for 25 steps, and then, with its top image climbing and looser limits for the others, to 0.04 eV/Å or for 80 steps. A band that passes a resting place is split there. A top image that hasn't settled is then moved on its own, by BFGS. A hop is given up if its ends relax to other places, if over 0.12 eV/Å is left on its top image, or if an atom jumps over 2.2 Å between images. In a larger cell BFGS relaxes each form and saddle to 0.01 eV/Å or for 110 steps, with a saddle kept from moving along its unstable mode, or along its band if none is found. It counts as lost there if its fastest atom's distance to one of its 4 nearest neighbours changes by over 0.3 Å. Any band still running 120 minutes into the search is stopped, and so is any relaxation at 180 minutes.", "Fixed settings of the denser bands in PET-MAD: up to 12 hops that still have no saddle, and may decide the easiest path or the barrier that was asked for, get such bands from two starts, and keep the lower. Those have 7 to 35 images between their ends, whatever number the run has set, and springs of 5 eV/Å². FIRE moves them whole for up to 250 steps, and only then do their top images climb, by BFGS. They are given up 220 minutes into the search, and in this potential the search's other two limits on time are 180 minutes longer than usual.", "Fixed settings of DFT's correction of a hop: it takes up to 10 quasi-Newton steps, which start from the potential's force constants and move no atom over 0.2 Å. They end once the next is predicted to change the energy by under 0.02 eV, or 0.06 after the last that is allowed, and that change is added. A saddle whose first forces reach 0.15 eV/Å (rms) is also tested by a step off it, if any step is left."], "structure": {"cell": {"a": 3.654, "c": 18.413}, "sites": [["Ni", "2a", 0, 0, 0], ["Ni", "4d", 0, 0.5, 0.25], ["Ni", "8g", 0, 0.5, 0.0925], ["Zn", "2b", 0, 0, 0.5], ["As", "4e", 0, 0, 0.1694]], "relaxed_in": "r²SCAN", "starting_structure": "a calculated one from the Alexandria database"}, "values": {"barrier_eV": 0.84, "path_crosses_the_crystal": "in the ab plane", "hops_calculated_in_DFT": [{"between": "the split form on Ni2/Ni2 and the split form on Ni2/Ni2", "atoms_move_in_step": false, "atoms_move_by_Å": [2.58, 2.58], "saddle_above_the_lowest_form_eV": 0.74}, {"between": "the split form on Ni2/Ni2 and Ni2", "length_Å": 1.92, "saddle_above_the_lowest_form_eV": 0.84}, {"between": "the split form on Ni2/Ni2 and the split form on Ni2/Ni2", "atoms_move_in_step": false, "atoms_move_by_Å": [1.92, 1.92], "saddle_above_the_lowest_form_eV": 0.96}, {"between": "the split form on Ni2/Ni2 and the split form on Ni2/Ni2", "atoms_move_in_step": false, "atoms_move_by_Å": [2.2, 1.92], "saddle_above_the_lowest_form_eV": 0.97}], "energy_above_the_lowest_form_eV": {"the form that turned up along a path": 0.0, "the split form on Ni2/Ni2": 0.25}, "neighbours_of_the_moving_atom": {"at_the_limiting_saddle": "3 As at 2.22 to 2.31 Å and 2 Ni at 2.41 to 2.56 Å", "nearest_other_atom_there": "Ni at 2.85 Å", "nearest_As_there_had_they_not_moved": "2.09 to 2.36 Å", "nearest_As_when_it_is_on_its_lattice_site": "4 at 2.35 Å"}, "size_correction_in_the_barrier_eV": 0.03, "by_the_learned_potential_alone": {"barrier_eV": 0.91, "energies_along_the_limiting_hop_without_size_correction_eV": [0.26, 0.43, 0.72, 0.88, 0.78, 0.46, 0.28], "limiting_hop_bows_by_Å": 0.0}}, "ground_state": {"method": "r²SCAN", "program": "dft", "energy_above_hull_meV_per_atom": 29, "magnetic_order": "none"}, "notes_on_the_results": {"notes": ["As the potential relaxes it, without DFT, the vacancy can rest in several forms. The lowest turned up only along one of the paths, and is spread out, with 3 Ni atoms off their sites in place of 4, whose sites span 3.65 Å. Another, which is 0.28 eV higher, is split, with one Ni between two empty sites, Ni2 and Ni2, that lie 2.58 Å apart (that Ni has 4 As at 2.29 to 2.53 Å and 6 Ni at 2.42 to 2.75 Å). Another, which is 0.31 eV higher, is at Ni2. Another, which is 0.56 eV higher, is split, with one Ni between two empty sites, Ni2 and Ni2, that lie 3.65 Å apart (that Ni has 6 Ni at 2.36 to 2.51 Å and 5 As at 2.51 to 2.64 Å). Another, which is 0.93 eV higher, is at Ni3.", "For the limiting saddle and the other form, DFT's energy is that of a structure which the potential relaxed and DFT didn't, since DFT's forces on it were already small. Only hops between Ni's own sites were tried, though in an alloy a path through another element's may be lower.", "On the potential's vacancy and saddle, r²SCAN found forces of 0.06 eV/Å (rms). Relaxing the vacancy in r²SCAN moved atoms by up to 0.05 Å. That took 1 step for the vacancy.", "Of 40 candidate hops, the potential has a finished band for 31. The search dropped 6 of the 40 beforehand, for lying over about 5 eV halfway or for sliding to another resting place. With no correction for the cell's size, it has the limiting hop's top at 0.88 eV. The lowest hops that this calculation left to the potential are one from the split form on Ni2/Ni2 to the split form on Ni2/Ni2, of 2.58 Å along ⟨110⟩, with its top at 0.76 eV; one from the split form on Ni2/Ni2 to the split form on Ni2/Ni2, in which the vacancy only turns in place, 2 atoms moving by 2.58 and 2.58 Å, at 0.77 eV; one from the split form on Ni2/Ni2 to the split form on Ni2/Ni2, in which 3 atoms move, but not in step, by 2.58, 1.92 and 1.92 Å, at 1.13 eV. Those with no finished band include one from Ni3 to Ni3, of 3.41 Å along c, whose roughly relaxed middle lies at 3.96 eV.", "No barrier is given for all three directions, since the lowest path that was found between Ni's own sites needs a hop of 2.90 Å, while As's lie 2.31 Å from them, so that a cycle of jumps through those, which isn't tried, may be lower.", "In the supercell the potential has 0.88 eV for the saddle that limits its own easiest path, and on the same structures, with no atom moved, a second potential, PET-OMat, has 1.17 eV."]}, "run_times": {"this_property": ["The learned potential PET-MAD, relaxations and nudged elastic bands for a vacancy's hops, then single points of the smaller cell in PET-OMat (89 atoms, at least 31 paths, minima and saddles relaxed again with 179 atoms): 2.3 h on 16 vCPUs (AMD EPYC).", "The learned potential PET-MAD, finite-difference Hessian to precondition DFT's steps, 6 runs (89 atoms): 76 s to 2.0 min each on 4 vCPUs, summing to 10 min.", "r²SCAN single point, 10 runs (89 atoms, 75 k-points): 2.1 to 15 min each on 16 vCPUs, summing to 81 min.", "Together these used 59 vCPU-hours."]}}